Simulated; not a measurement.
{"formula": "VMoRh3", "space_group": "C2/c", "property": "Bader charges", "method": {"name": "r²SCAN, with Bader's analysis of the density", "program": "our DFT code", "known_error": "In our tests on over 100 crystals, our DFT code's and VASP's mean charges of an element differed by 0.01 e in the median, and by about 0.3 e at most, in perchlorates, where our DFT code's match a calculation with all the electrons."}, "notes": ["Sites are numbered by element in the order of the structure's list, and are given only where an element's atoms differ by 0.05 e or more.", "A Bader charge is not an oxidation state: in a salt it's usually smaller, and in an alloy it also counts how the atoms share the space.", "Our own script averages the atoms' charges, and gives any maximum of the density on a bond between two like atoms of a non-metal or metalloid to those atoms.", "Electrons between the atoms, as in an electride, count as an atom's unless the density has a maximum there."], "structure": {"cell": {"a": 4.618, "b": 13.774, "c": 4.616, "beta": 107.95}, "sites": [["V", "4e", 0, 0.1432, 0.25], ["Mo", "4e", 0, 0.3529, 0.25], ["Rh", "4e", 0, 0.5538, 0.25], ["Rh", "4e", 0, 0.7501, 0.25], ["Rh", "4e", 0, 0.9458, 0.25]], "relaxed_in": "r²SCAN", "starting_structure": "a calculated one from the Alexandria database"}, "values": {"mean_charges_e": {"V": 1.15, "Mo": 0.72, "Rh": -0.62}, "charges_of_unlike_sites_e": {"Rh1": -0.54, "Rh2": -0.78, "Rh3": -0.55}, "mean_basin_volumes_Å3": {"V": 9.6, "Mo": 13.5, "Rh": 15.6}}, "ground_state": {"method": "r²SCAN", "program": "our DFT code", "energy_above_hull_meV_per_atom": 75, "magnetic_order": "none"}, "run_times": {"this_property": ["Our DFT code, r²SCAN single point with Bader charges (10 atoms, 675 k-points): 44 s on 16 vCPUs (Intel Xeon)."]}}